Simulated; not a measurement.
{"formula": "Mn2TiO4", "space_group": "P4_322", "property": "lattice thermal conductivity", "of": {"temperature_K": 600}, "method": {"name": "the phonons' Boltzmann equation with three-phonon, four-phonon and isotope scattering but none by spins, and wave-like tunnelling between branches, on forces from r²SCAN+U", "program": "The DFT code, phono3py 4.13 and FourPhonon 1.3, with our own scripts for the force constants", "known_error": "In our test of r²SCAN near 300 K on 7 crystals with such strongly damped phonons, it was typically a factor of 1.4 from the measured value, and mostly too low. None of those was a metal or a magnet, or held hydrogen."}, "notes": ["The crystal is taken as perfectly ordered, and any mixing of its elements on one kind of site, as in a solid solution, would usually lower the conductivity, and greatly if their masses differ widely.", "The conductivity is a mean over directions, for the perfect lattice as it is at 0 K, whether or not that survives to this temperature.", "The force constants were fitted to the forces in 50 randomly displaced supercells, with Born charges found by perturbation theory with PBEsol+U, on the crystal as relaxed in that, with a U of 3.9 eV on Mn.", "The forces are those of the ferrimagnetic state that was calculated, at 0 K. Heat that the spins carry is left out, and so is their scattering of phonons. That scattering would lower the lattice's part, above all where the spins are disordered. In our test at 300 K, MnF₂, MnO and MnTe, and NiO and Fe₂O₃ with a U, came out at 0.7 to 1.4 times their measured conductivities, but Cr₂O₃ at 3.4 times.", "The strongest bonds set the cubic forces' share, which says little of a loosely held atom.", "The carriers' medians are weighted by the heat that each mode carries, and that of the free path needn't be the product of the other two. These medians follow whichever modes still carry the heat, so more scattering can raise them.", "Branches are counted from the lowest at each wavevector.", "The phonons' mesh has 245 wavevectors, and a listed mode's share of the heat is that of all its equivalent wavevectors together. The modes nearest Γ also stand for the longer waves that the mesh misses, so their shares, and those of the lowest frequencies, depend on the mesh.", "Tunnelling between branches is in the conductivity, and is left out of the shares of the heat and of the medians.", "The grains' walls are taken to scatter every phonon. The values by axis within one grain have the bulk crystal's tunnelling.", "An element's sites are numbered in the order in which the structure lists them.", "The heat capacity and the diffusivity too are the vibrations' alone.", "Wavevectors q are in the reciprocal axes of the conventional cell.", "The remaining notes are on the crystal's structure and ground state.", "In our tests on oxides of divalent Mn or Ni, the gap in r²SCAN with a U was mostly too narrow, by up to 1.8 eV.", "r²SCAN+U can choose the wrong magnetic order, or give one to a crystal that really has none."], "caution": "Some of these results are doubtful; see the notes after them.", "structure": {"cell": {"a": 6.168, "c": 8.59}, "sites": [["Mn", "4a", 0, 0.2528, 0], ["Mn", "4c", 0.2512, 0.2512, 0.625], ["Ti", "4b", 0.5, 0.245, 0], ["O", "8d", 0.0354, 0.2716, 0.2538], ["O", "8d", 0.2702, 0.4845, 0.0209]], "relaxed_in": "r²SCAN+U (U = 1.7 eV on Mn and 1.4 eV on Ti)", "starting_structure": "a calculated one from the Materials Project"}, "values": {"conductivity_W_per_m_K": 3.7, "conductivity_by_axis_W_per_m_K": {"a": 3.6, "b": 3.6, "c": 3.8}, "isotopically_pure_conductivity_W_per_m_K": 3.7, "conductivity_in_100_nm_grains_W_per_m_K": 2.7, "conductivity_by_axis_within_one_100_nm_grain_W_per_m_K": {"a": 2.7, "b": 2.7, "c": 2.8}, "frequency_below_which_heat_is_carried_in_100_nm_grains_cm-1": {"50%": 61, "90%": 143}, "percent_of_heat_by_the_lowest_three_branches_in_100_nm_grains": 81, "lattice_thermal_diffusivity_mm2_per_s": 1.1, "isochoric_heat_capacity_MJ_per_m3_K": 3.33, "heat_carriers": {"median_free_path_nm": 41, "median_speed_km_per_s": 3.6, "median_lifetime_ps": 10, "percent_of_heat_capacity_that_carries_half_the_heat": 0.26}, "frequency_below_which_heat_is_carried_cm-1": {"50%": 55, "90%": 103}, "percent_of_heat_by_frequency_cm-1": {"0 to 40": 29, "40 to 60": 29, "60 to 80": 24, "80 to 100": 7, "100 to 120": 2, "120 to 140": 2, "140 to 160": 1, "160 to 180": 1, "180 to 200": 1, "over 200": 4}, "percent_of_heat_by_branch": {"1": 26, "2": 36, "3": 26, "4": 2, "5": 1, "6": 1, "7 to 84": 9}, "modes_that_carry_the_most_heat": [{"branch": 3, "at": "q = (1/7, 0, 0)", "equivalent_wavevectors": 4, "frequency_cm-1": 56, "speed_km_per_s": 7.0, "lifetime_ps": 13, "percent_of_heat": 9.1}, {"branch": 2, "at": "q = (1/7, 0, 0)", "equivalent_wavevectors": 4, "frequency_cm-1": 31, "speed_km_per_s": 4.0, "lifetime_ps": 40, "percent_of_heat": 8.7}, {"branch": 3, "at": "q = (1/7, 0, 1/5)", "equivalent_wavevectors": 8, "frequency_cm-1": 79, "speed_km_per_s": 6.7, "lifetime_ps": 6.2, "percent_of_heat": 6.6}, {"branch": 2, "at": "q = (1/7, 0, 1/5)", "equivalent_wavevectors": 8, "frequency_cm-1": 38, "speed_km_per_s": 3.4, "lifetime_ps": 17, "percent_of_heat": 4.7}, {"branch": 1, "at": "q = (0, 0, 1/5)", "equivalent_wavevectors": 2, "frequency_cm-1": 31, "speed_km_per_s": 3.9, "lifetime_ps": 42, "percent_of_heat": 4.5}, {"branch": 2, "at": "q = (0, 0, 1/5)", "equivalent_wavevectors": 2, "frequency_cm-1": 31, "speed_km_per_s": 3.8, "lifetime_ps": 36, "percent_of_heat": 3.6}, {"branch": 2, "at": "q = (1/7, 1/7, 1/5)", "equivalent_wavevectors": 8, "frequency_cm-1": 52, "speed_km_per_s": 3.7, "lifetime_ps": 13, "percent_of_heat": 3.6}, {"branch": 3, "at": "q = (0, 0, 1/5)", "equivalent_wavevectors": 2, "frequency_cm-1": 50, "speed_km_per_s": 6.3, "lifetime_ps": 13, "percent_of_heat": 3.5}], "heat_capacity_weighted_anharmonic_linewidth_percent_of_frequency": 7.0, "cubic_forces_at_classical_thermal_displacements_percent_of_harmonic": 24, "four_phonon_percent_of_heat_carrying_phonons_scattering": 11, "tunnelling_percent_of_conductivity": 25}, "ground_state": {"method": "r²SCAN+U", "program": "dft", "energy_above_hull_meV_per_atom": 0, "magnetic_order": "ferrimagnetic"}, "notes_on_the_results": {"notes": ["The conductivity would be 9% higher without four-phonon scattering, and unchanged in the relaxation-time approximation.", "Our own correction for the longest sound waves, which phono3py's mesh samples poorly, gives 17% of the conductivity.", "Tunnelling isn't calculated again for the mean values without four-phonon scattering, with one isotope of each element and in grains, but is held at 0.92 W/(m K).", "By the fitted force constants, the lowest optical mode at Γ is 92 cm⁻¹, with 52% of its kinetic energy on Mn (38% on Mn1 and 14% on Mn2), 32% on Ti and 16% on O; and the lowest mode of the waves that double the cell, at Z, is 70 cm⁻¹, moving the atoms mostly perpendicular to c, with 52% of its kinetic energy on Mn (28% on Mn1 and 24% on Mn2), 25% on O (13% on O1 and 12% on O2) and 23% on Ti.", "At 600 K its phonons are strongly damped. Heat then also shifts their frequencies, which is left out, and can change the value by a third or more.", "A separate calculation of its harmonic spectrum, by frozen waves, found no imaginary mode at its own wavevectors."]}, "run_times": {"this_property": ["Drawing of randomly displaced supercells: 4 s on 4 vCPUs (Intel Xeon).", "r²SCAN+U single point, 14 runs (spin-polarised): from 63 s (140 atoms, 6 k-points) to 2.9 min (84 atoms, 18 k-points) on 16 vCPUs, summing to 22 min.", "r²SCAN+U single point, 34 runs (spin-polarised): from 90 s to 8.3 min (both of those: 84 atoms, 2×2×2 k-mesh) on 4 vCPUs, summing to 1.7 h.", "r²SCAN+U single point, 6 runs (140 atoms, spin-polarised): from 5 s (6 k-points) to 7 s (12 k-points) on one H100 GPU, summing to 34 s.", "PBEsol+U single point, 2 runs (28 atoms, spin-polarised): 26 s (36 k-points) and 54 s (108 k-points) on 4 vCPUs.", "PBEsol+U relaxation (28 atoms, 36 k-points, spin-polarised, 5 steps): 16 s on 16 vCPUs (AMD EPYC).", "PBEsol+U single point with band energies (28 atoms, 108 k-points, bands at 42 k-points, spin-polarised): 37 s on 16 vCPUs (AMD EPYC).", "PBEsol+U single point with band energies (28 atoms, 108 k-points, bands at 3 k-points, spin-polarised): 59 s on 4 vCPUs (AMD EPYC).", "PBEsol+U DFPT permittivity and Born charges with their ground state (28 atoms, 54 k-points, 192-point k-mesh for the field's response in a reduced basis, spin-polarised): 6.4 min on 32 vCPUs (Intel Xeon).", "phono3py and FourPhonon, phonon Boltzmann transport with three-phonon scattering and randomly sampled four-phonon processes, after a fit of force constants to given forces (28 atoms, 245 three-phonon q-points): 6.0 min on 16 vCPUs (Intel Xeon).", "Together these used 18 vCPU-hours and 34 s of an H100."]}}